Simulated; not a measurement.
{"defect": "a vacancy of O", "passivant": "Cl", "place": "2.0 Å into the amorphous Al₂O₃ from interface 1, amorphous InGaZnO₄ under amorphous Al₂O₃", "stack": "amorphous Al₂O₃ on amorphous InGaZnO₄", "series": ["the passivants of one O vacancy (at O122, a vacancy of O) in a stack of amorphous Al₂O₃ on amorphous InGaZnO₄, by the passivant", "Cl at the O vacancy of amorphous Al₂O₃ in a stack of amorphous Al₂O₃ on amorphous InGaZnO₄, by its depth at interface 1, amorphous InGaZnO₄ under amorphous Al₂O₃"], "model": "The clean cell has 270 atoms and is 11.0 × 11.0 Å in the plane. It repeats 14 Å of amorphous InGaZnO₄ and 11 Å of amorphous Al₂O₃, with no vacuum. The periodic stack has 14 Å of amorphous InGaZnO₄ and 11 Å of amorphous Al₂O₃, with two abrupt interfaces and no hydrogen. Both glasses were melted and quenched together, with walls to keep their cations from mixing, on the learned potential NEP89, and then annealed on the learned potential PET-MAD, while a restraint kept the layers from polarising along the normal. This one was chosen from 8 that r²SCAN relaxed, by their energies, gaps, built-in fields and odd coordinations. r²SCAN aged it by keeping whichever of 630 local disturbances lowered it, and relaxed its atoms and its period at a fixed area. The disorder of so small a cell leaves a built-in field of about 0.4 V/nm in the amorphous InGaZnO₄, in r²SCAN. It is one model of many possible local structures.", "method": "Plane-wave PAW DFT in our DFT code, with waves that fade out about a cutoff of 510 eV and end at 561, the one k-point (¼, ¼, ¼) and 0.01 eV of Gaussian smearing. The meta-GGA r²SCAN and the screened hybrid HSE06 each relaxed all the atoms, at a fixed lattice. The learned potential PET-MAD, which knows no charge, relaxed 56 starts of the bare defect and 46 with the passivant, and proposed their forms. Rough neutral single points, and then the relaxed states' orbitals, suggested which charges could be stable with the Fermi level between about 0.1 and 4.2 eV on HSE06's scale below. No charge past ±4 was tried, nor past ±2 in a cell that differs from the clean one only by an O atom or an added H. r²SCAN relaxed the likeliest forms, and any that were built by rule, with the charge +2, +1 or 0 when bare and +1 or 0 with the passivant. In each charge that the bare defect or the passivated one held, it also relaxed any new form among the lowest two that another learned potential found from those forms and 32 or more distortions. For the bare and the passivated defect that search had two rounds, whose starts and forms are counted together, repeats included. The second had more and other distortions, and handed up to twice as many forms to r²SCAN. HSE06 relaxed the lowest of them, and further starts. Each charge's lowest state was then solved again with a free spin and a search for lower electronic states. A charge counts only if it stays at the defect, and its periodic images are removed by this study's own solution of Komsa and Pasquarello's model for layered dielectrics. The single points are only of the charges that HSE06 holds. So small a cell can't show a shallow level. A layer's band edges are calculated apart, in the same functional on a k-mesh, and lined up by the potential at its inner atoms. They are the bulk material's, and lack a thin layer's confinement, though a monolayer's are those of the lone sheet. A crystal's have r²SCAN's shift from spin–orbit coupling, which nothing else has, and a glass's lie in the tails of its bands. No energy has vibrations or temperature.", "known_errors": "Against 10 measured activation energies of H₂'s reaction with dangling bonds and of the H's loss, with zero-point terms, HSE06 was 0.35 eV off on average (16% of their size). That missed our marks, but beat predicting no change between like cases. The others' mean misses were: HISS 0.36 eV (17%), r²SCAN 0.39 eV (18%). At the Si and Ge of a channel, its barriers counted from H₂ in the gas were on average 0.33 eV too low (21%), and its energies to free an H atom 0.48 eV too high (18%). Some of the measured barriers count from H₂ dissolved in the oxide, which could move that first error by 0.1 eV (6%) either way. Those are all in Si, SiGe, SiC or SiO₂, and no other material's, passivant's or step's energy was checked. r²SCAN's anharmonic X–H stretches were on average 2.6% from 12 measured ones, some of them on free surfaces. That failed our check, as it did no better between like cases than predicting no change. Against 10 measured levels of dangling bonds at Si and SiC under SiO₂, HSE06 was 0.58 eV off on average (28% of the gap). That failed our check, as it did no better between like cases than predicting no change. On Si its +1/0 levels were on average 0.31 eV too low (28%), and its 0/−1 levels 0.13 eV too high (12%). On SiC those of a C adatom over a second-layer C, which may not be the measured centre, were 2.01 eV too high (62%). Against 46 measured levels of main-group defects in bulk crystals, placed in the middle of such stacks' channels, HSE06 gave a value for 43, and was 0.13 eV off on average (7% of the gap). That missed our marks, but beat predicting no change between like cases. Against 24 measured levels of transition metals placed likewise, HSE06 was 0.18 eV off on average (13% of the gap). That passed our check. Against 9 measured levels in insulators, which are less surely assigned, HSE06 gave a value for 7, and was 0.54 eV off on average (8% of the insulator's calculated gap), mostly too low. That missed our marks, but beat predicting no change between like cases. Against 36 measured valence offsets at insulators, HSE06 was 0.73 eV off on average (36% of their size), mostly too low. That missed our marks, but beat predicting no change between like cases. HSE06's isotropic hyperfine couplings were a median of 22% from 9 measured ones. That missed our marks, but beat predicting no change between like cases. This stack's HSE06 barrier for holes from amorphous InGaZnO₄ into amorphous Al₂O₃, as a mean over its interfaces, is 1.21 eV (127%) under one laboratory's measurement, and has the opposite sign, so which side's band edge is the higher is probably wrong here. A 4×4 k-mesh moved r²SCAN's formation energies of seven defects by up to 0.03 eV (about 1%) in a stack on Si that is 12 Å wide, and a Si vacancy's by 0.18 eV (about 5%) in one of 11 Å. The search for forms had one round unless the method says two, and it can miss a lower one, above all in a glass. After one round, a harder search put some charge over 0.1 eV lower in r²SCAN in 18 of 70 random defects, by 0.55 eV on average (19% of those formation energies) and up to 1.3. After two, a third round did so in 8 of 50 others, by 0.47 eV on average (23% of those formation energies) and up to 1.0. A state with fewer than two unpaired electrons had our DFT code's light search for lower electronic states, and its standard one lowered none of 180 such states. In 139 defects, VASP's r²SCAN levels on the same structures differed by 0.02 eV on average (0.8% of the first layer's HSE06 gap). In 73 cases drawn at random, a wider search from another seed found a passivated form over 0.1 eV lower in r²SCAN for 21, by up to 3.44 eV (74% of its binding energy). In 69 cases, VASP's r²SCAN binding energy on the same structures differed by 0.03 eV on average (0.5%).", "notes": ["In HSE06 the valence band of amorphous Al₂O₃ reaches into the gap of amorphous InGaZnO₄, to 0.32 eV, so a level or a Fermi level under that lies in that band.", "Bare: In charge +2 the atoms ended in different forms in HSE06 and r²SCAN, so part of their difference is one of structure.", "Bare: No vacancy was annealed. An ionic glass can close up around an ionised one, so charge +2 may reach lower forms, which would raise its levels. In two bulk cells of amorphous IGZO, anneals gained 0.5 to 0.9 eV, though much of that may have been the glass's own ageing.", "Bare: The defect may have further levels in its own layer's wider gap, since a charge whose orbital lies in the bands of amorphous InGaZnO₄ can't be kept on it here.", "Bare: At a level outside the gap of amorphous InGaZnO₄, one of the two charges would in time give its carrier to those bands. It stays at the defect here, since this thin cell's gap is wider or its own atoms hold it.", "With the passivant: Other charges were tried only in r²SCAN, which gave none that HSE06 took up. This cell can't show a shallow level.", "With the passivant: The defect may have further levels in its own layer's wider gap, since a charge whose orbital lies in the bands of amorphous InGaZnO₄ can't be kept on it here."], "conventions": "Edges, levels and orbitals count from each functional's own valence edge of amorphous InGaZnO₄, where that layer comes nearest to the bare defect. A built-in field makes that edge vary with depth, which moves any energy that changes the charge. A binding energy is what it takes to remove the passivant, and a reaction energy is negative where passivation gives energy off. An energy at an edge or at mid-gap has the Fermi level there in amorphous InGaZnO₄, and each defect in its lowest held charge. Atoms keep their numbers in the clean stack, added ones follow those, and z runs across the layers. Each near atom is at its periodic image nearest the defect, so a bond may cross the cell's edge. An IAO charge is an atom's charge in our DFT code's intrinsic atomic orbitals.", "band_edges_eV": {"HSE06": {"amorphous InGaZnO₄": {"valence": 0.0, "conduction": 2.62}, "amorphous Al₂O₃": {"valence": 0.32, "conduction": 5.75}}, "HISS": {"amorphous InGaZnO₄": {"valence": 0.0, "conduction": 3.55}, "amorphous Al₂O₃": {"valence": 0.25, "conduction": 6.76}}, "TASK": {"amorphous InGaZnO₄": {"valence": 0.0, "conduction": 2.47}, "amorphous Al₂O₃": {"valence": 0.21, "conduction": 6.33}}, "r²SCAN": {"amorphous InGaZnO₄": {"valence": 0.0, "conduction": 1.51}, "amorphous Al₂O₃": {"valence": 0.29, "conduction": 4.66}}}, "binding_energy_eV": {"against a free Cl atom": {"with both in charge +1": {"HSE06": 4.04, "HISS": 4.26, "r²SCAN": 4.29}, "at the valence edge": {"HSE06": 0.57, "HISS": 0.03, "r²SCAN": 1.83}, "at mid-gap": {"HSE06": 1.88, "HISS": 1.81, "r²SCAN": 2.58}, "at the conduction edge": {"HSE06": 3.2, "HISS": 3.58, "r²SCAN": 3.34}}}, "reaction_energy_at_mid-gap_eV": {"exchanging atoms with Cl₂ molecules": {"HSE06": -0.58, "HISS": -0.6, "r²SCAN": -1.29}, "from HCl, giving off 1/2 H₂": {"HSE06": 0.4, "HISS": 0.42, "r²SCAN": -0.32}}, "effect on the gap of amorphous InGaZnO₄": {"bare, it has the charge +2 across the gap, as a fixed charge or an ionised donor; with the passivant, it has the charge +1 across the gap, as a fixed charge or an ionised donor": ["HSE06", "HISS", "r²SCAN"]}, "lowest_held_charges_as_the_Fermi_level_rises_through_that_gap": {"bare": {"HSE06": ["+2"], "HISS": ["+2"], "TASK": ["+2", "0"], "r²SCAN": ["+2"]}, "passivated": {"HSE06": ["+1"], "HISS": ["+1"], "r²SCAN": ["+1"]}}, "charge_transition_levels_eV": {"bare": {"+2/+1, which are never the lowest together in HSE06": {"HSE06": 3.46, "HISS": 4.22, "TASK": 2.71, "r²SCAN": 2.47}, "+2/0": {"HSE06": 2.92, "HISS": 3.57, "TASK": 2.13, "r²SCAN": 2.01}, "+1/0, which are never the lowest together in HSE06": {"HSE06": 2.37, "HISS": 2.92, "TASK": 1.55, "r²SCAN": 1.56}}, "passivated": "No deep level was found."}, "agreement_of_the_functionals": {"spread_of_the_binding_energy_at_mid-gap": "0.77 eV, or 41% of HSE06's binding energy", "all_give_the_reaction_with_the_elements_one_sign": true, "all_give_one_effect_on_the_gap": true}, "bare_at_mid-gap_in_HSE06": [{"charge": "+2", "net_spin_moment_mu_B": 0, "atoms": [{"atom": "Al183", "bonds_angstrom": {"O199": 1.663, "O220": 1.734, "O205": 1.761, "O228": 1.888}, "bond_angles_degrees": [86.0, 87.8, 99.8, 107.5, 141.1, 144.0], "iao_charge": 1.35, "iao_charge_in_the_clean_stack": 1.34}, {"atom": "Al178", "bonds_angstrom": {"O264": 1.744, "O101": 1.774, "O262": 1.776, "O259": 1.807}, "bond_angles_degrees": [94.1, 100.2, 110.3, 114.7, 116.0, 122.4], "iao_charge": 1.35, "iao_charge_in_the_clean_stack": 1.35}, {"atom": "In25", "bonds_angstrom": {"O106": 2.055, "O117": 2.09, "O229": 2.097, "O225": 2.123}, "bond_angles_degrees": [88.7, 92.5, 109.5, 116.3, 120.0, 126.4], "iao_charge": 1.31, "iao_charge_in_the_clean_stack": 1.31}, {"atom": "Ga12", "bonds_angstrom": {"O74": 1.832, "O83": 1.846, "O119": 1.893, "O268": 1.906}, "bond_angles_degrees": [85.7, 93.3, 96.9, 116.8, 128.8, 139.0], "iao_charge": 1.13, "iao_charge_in_the_clean_stack": 1.11}, {"atom": "O259", "bonds_angstrom": {"Al168": 1.797, "Al178": 1.807, "Al180": 1.976}, "bond_angles_degrees": [116.2, 118.1, 125.2], "iao_charge": -0.89, "iao_charge_in_the_clean_stack": -0.88}, {"atom": "Al145", "bonds_angstrom": {"O199": 1.678, "O219": 1.759, "O137": 1.794, "O71": 1.825}, "bond_angles_degrees": [99.6, 100.1, 102.9, 106.1, 115.2, 130.4], "iao_charge": 1.35, "iao_charge_in_the_clean_stack": 1.31}, {"atom": "O211", "bonds_angstrom": {"Al141": 1.798, "Al184": 1.859, "Al190": 1.911}, "bond_angles_degrees": [93.7, 100.3, 119.2], "iao_charge": -0.9, "iao_charge_in_the_clean_stack": -0.89}, {"atom": "Al150", "bonds_angstrom": {"O234": 1.786, "O270": 1.789, "O219": 1.82, "O236": 1.839, "O233": 1.926}, "iao_charge": 1.33, "iao_charge_in_the_clean_stack": 1.27}], "distances_across_the_defect_angstrom": {"Al183–In25": 3.66, "Al183–Al178": 4.78, "Al178–In25": 4.83}, "new_bonds_angstrom": {"Zn44–O104": 2.26, "Al146–O213": 2.1, "Al178–O259": 1.81, "Al183–O228": 1.89, "Al190–O211": 1.91}, "broken_bonds_angstrom": {"Ga12–O259": 2.81, "Al145–O211": 2.91, "Al150–O199": 3.31, "Al159–O219": 2.87, "Al176–O228": 2.96}, "largest_move_of_a_host_atom_angstrom": {"within 5 Å": 1.23, "beyond": 0.65}, "included_correction_for_periodic_images_eV": 0.24}], "passivated_in_HSE06": [{"charge": "+1", "net_spin_moment_mu_B": 0, "atoms": [{"atom": "Cl271", "bonds_angstrom": {"Al183": 2.178, "In25": 2.581}, "bond_angles_degrees": [107.6], "iao_charge": -0.14}, {"atom": "Ga12", "bonds_angstrom": {"O74": 1.835, "O83": 1.849, "O119": 1.904, "O268": 1.914}, "bond_angles_degrees": [86.0, 92.8, 94.9, 118.6, 132.8, 136.0], "iao_charge": 1.12, "iao_charge_in_the_clean_stack": 1.11}, {"atom": "O259", "bonds_angstrom": {"Al168": 1.803, "Al178": 1.82, "Al180": 1.969}, "bond_angles_degrees": [114.8, 115.1, 126.4], "iao_charge": -0.88, "iao_charge_in_the_clean_stack": -0.88}, {"atom": "In39", "bonds_angstrom": {"O218": 2.031, "O102": 2.053, "O70": 2.091, "O261": 2.182, "O117": 2.448}, "iao_charge": 1.25, "iao_charge_in_the_clean_stack": 1.25}, {"atom": "O72", "bonds_angstrom": {"Ga1": 1.843, "Ga2": 1.861, "In21": 2.392}, "bond_angles_degrees": [108.8, 115.7, 118.3], "iao_charge": -0.8, "iao_charge_in_the_clean_stack": -0.8}], "new_bonds_angstrom": {"In25–O204": 2.41, "In25–Cl271": 2.58, "In39–O117": 2.45, "Zn44–O104": 2.2, "Al178–O259": 1.82, "Al183–Cl271": 2.18}, "broken_bonds_angstrom": {"Ga12–O259": 2.56, "In39–O72": 3.02}, "largest_move_of_a_host_atom_angstrom": {"within 5 Å": 1.32, "beyond": 0.41}, "included_correction_for_periodic_images_eV": 0.11, "near_atoms_angstrom": {"Cl271": [0.0, 0.0, 0.0], "Al183": [-0.16, 1.29, 1.75], "In25": [1.58, 1.15, -1.68], "O225": [1.6, -1.04, -1.85], "Al146": [1.81, -2.02, -0.36], "O115": [0.2, -2.83, 0.01], "O262": [-2.53, -1.28, 0.58], "O199": [-1.57, 0.57, 2.43], "O205": [-0.01, 2.84, 0.99], "O220": [1.3, 0.92, 2.62], "O229": [2.5, 1.91, 0.24], "Al157": [-1.45, -2.75, 0.65], "Al178": [-3.03, -0.52, -0.93], "O106": [-0.15, 2.08, -2.45], "O264": [-2.05, -0.91, -2.33], "O101": [-2.93, 1.27, -0.96], "Ga11": [-1.99, 1.78, -2.52], "O117": [2.16, 0.96, -3.84], "O259": [-4.57, -1.48, -1.05], "Al168": [4.93, -0.57, -0.67], "O83": [4.6, -0.31, -2.44], "O119": [3.53, -2.74, -3.03], "Al180": [-4.34, -3.44, -0.95], "O102": [1.69, -1.68, -5.09], "O70": [-0.01, 1.68, -5.66], "In39": [1.35, 0.13, -6.0], "Ga12": [5.2, -1.85, -3.26], "O268": [-4.74, -3.36, -2.74], "O74": [-4.65, -1.7, -4.69], "Ga2": [1.97, -3.12, -6.28], "O218": [2.94, 1.09, -6.84], "O261": [0.45, 0.39, -7.97], "O72": [2.14, -2.13, -7.84], "Ga1": [3.83, -1.81, -8.5], "In21": [0.72, -2.79, -9.65]}}], "charges_tried_and_not_held_with_the_passivant": {"r²SCAN": {"0": "an electron lay in the stack's own empty states, wholly or in part"}}, "run_times": ["r²SCAN relaxation in our DFT code, 26 runs (269 to 270 atoms): 71 to 388 s each on 16 vCPUs (AMD EPYC, Intel Xeon).", "search of the defect's forms with the learned potential PET-MAD, 4 runs (269 to 270 atoms): 199 to 357 s each on 16 vCPUs (AMD EPYC, Intel Xeon).", "r²SCAN single point with a search for lower states in our DFT code, 5 runs (269 to 270 atoms): 135 to 561 s each on 16 vCPUs (AMD EPYC, Intel Xeon).", "r²SCAN rough single points on the proposed forms in our DFT code, 5 runs (269 to 270 atoms): 109 to 329 s each on 16 vCPUs (AMD EPYC, Intel Xeon).", "relaxations with a learned potential, and not DFT, 8 runs (269 to 270 atoms): 4 to 13 s each on one shared H100.", "HSE06 relaxation in our DFT code, 6 runs (269 to 270 atoms): 17 to 25 s each on one H200.", "HSE06 single point with a search for lower states in our DFT code, 4 runs (269 to 270 atoms): 34 to 59 s each on one H200.", "HSE06 single point with a search for lower states in our DFT code (269 atoms): 36 s on one H100.", "HISS single point with a search for lower states in our DFT code, 3 runs (269 to 270 atoms): 48 to 58 s each on one H200.", "HISS single point with a search for lower states in our DFT code, 2 runs (269 to 270 atoms): 63 to 79 s each on one H100.", "TASK single point with a search for lower states in our DFT code, 4 runs (269 to 270 atoms): 129 to 391 s each on 16 vCPUs (AMD EPYC, Intel Xeon)."]}